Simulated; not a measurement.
{"formula": "Ni5PdGa2", "space_group": "Pbam", "property": "relaxed structure and formation energy", "method": {"name": "r²SCAN", "program": "dft", "known_error": "On magnetic metals in our tests, it missed measured formation enthalpies by 0.08 eV per atom and volumes by 2% on average. Its competing phases and elements may have used any of our builds. Put on one zero, their energies agreed within 0.13 meV per atom in nine of ten, but about one magnetic run in fifty ended in another state."}, "notes": ["A learned potential took the relaxation's first steps, and DFT finished it. No distortion of lower symmetry was looked for, except any that an order of spins or orbitals brings, so the crystal may be unstable against one.", "The hull is built from a list of measured and predicted phases of these elements, in the same method. Most of those were relaxed by a learned potential and then loosely by DFT, which in a few left the potential's cell as it was.", "In our tests the cohesive energies of 22 transition metals missed by 0.4 eV per atom on average, and a compound carries its elements' errors in proportion.", "The states at the Fermi level are averaged over about 0.1 eV.", "A label such as Ni1 counts that element's sites, in the structure's order.", "Our list of phases has no other structure of this formula, so none was compared.", "r²SCAN can give a metal moments that are too large, or that the real one lacks, and can choose the wrong order."], "values": {"formation_energy_eV_per_atom": -0.282, "energy_above_hull_meV_per_atom": 47, "cohesive_energy_eV_per_atom": 4.41, "band_gap_eV": 0.0, "states_at_fermi_level_per_eV_per_atom": 0.55, "unenhanced_sommerfeld_coefficient_mJ_per_K2_per_mol_of_atoms": 1.28, "density_g_per_cm3": 9.54, "volume_Å3_per_atom": 11.73, "magnetic_order": "ferromagnetic", "kind_of_order_is_decided_in_this_method": true, "net_moment_μB_per_formula_unit": 1.85, "dimensions_of_bonding": 3, "is_polar": false, "nearest_neighbours_Å": {"Ni–Ga": 2.47, "Ni–Ni": 2.49, "Ni–Pd": 2.56}, "neighbours": {"Ni1": "6 Ni (2 at 2.51 and 4 at 2.55 Å), 4 Ga at 2.55 Å and 2 Pd at 2.56 Å [cuboctahedron]", "Ni2": "4 Ga (2 at 2.48 and 2 at 2.58 Å), 7 Ni at 2.49 to 2.56 Å and 1 Pd at 2.60 Å [cuboctahedron]", "Ni3": "4 Ga (1 at 2.47, 1 at 2.49 and 2 at 2.64 Å), 6 Ni (2 at 2.49 and 4 at 2.55 Å) and 2 Pd at 2.60 Å [cuboctahedron]", "Pd": "8 Ni (2 at 2.56 and 6 at 2.60 Å) and 4 Ga at 2.57 Å [cuboctahedron]", "Ga": "10 Ni at 2.47 to 2.64 Å and 2 Pd at 2.57 Å [cuboctahedron]"}, "shortest_distances_of_other_pairs_Å": {"Ga–Ga": 3.58, "Pd–Pd": 3.58}, "lowest_mixture_of_other_formulas": [{"formula": "Ni3Ga", "space_group": "Pm-3m", "share_of_atoms": 0.75, "formation_energy_eV_per_atom": -0.278, "structure_is_from": "the Materials Project"}, {"formula": "Pd2Ga", "space_group": "Pnma", "share_of_atoms": 0.188, "formation_energy_eV_per_atom": -0.645, "structure_is_from": "the Materials Project"}, {"formula": "Ni", "share_of_atoms": 0.062}], "energy_above_that_mixture_meV_per_atom": 47}, "structure": {"cell": {"a": 5.125, "b": 10.227, "c": 3.58}, "sites": [["Ni", "2a", 0, 0, 0], ["Ni", "4g", 0.0066, 0.2456, 0], ["Ni", "4h", 0.2392, 0.8698, 0.5], ["Pd", "2c", 0, 0.5, 0], ["Ga", "4h", 0.2464, 0.1281, 0.5]], "relaxed_in": "r²SCAN", "before_relaxation": {"source": "a calculated one from the Alexandria database", "space_group": "Pbam", "cell": {"a": 5.173, "b": 10.324, "c": 3.641}, "sites": [["Ni", "2a", 0, 0, 0], ["Ni", "4g", 0.0065, 0.2455, 0], ["Ni", "4h", 0.2397, 0.8698, 0.5], ["Pd", "2c", 0, 0.5, 0], ["Ga", "4h", 0.2462, 0.128, 0.5]]}}, "notes_on_the_results": {"notes": ["The formation energy is relative to ferromagnetic fcc Ni, fcc Pd (ferromagnetic in r²SCAN, unlike the real metal; the moments lower that metal by about 10 meV per Pd atom) and α-Ga.", "The relaxed crystal is itself among the listed phases, one from Alexandria."]}, "run_times": {"relaxation_and_ground_state": ["The learned potential PET-OMat, first guess at the structure, which DFT may not use (16 atoms): 9 s on 4 vCPUs (AMD EPYC).", "r²SCAN single point, 2 runs (16 atoms): 24 s (240 k-points, light settings) and 55 s (60 k-points, spin-polarised) on 4 vCPUs (Intel Xeon).", "r²SCAN single point, 18 runs (spin-polarised): from 10 s (16 atoms, 240 k-points, light settings) to 3.6 min (32 atoms, 120 k-points, light settings) on 16 vCPUs, summing to 19 min.", "r²SCAN relaxation, 2 runs (spin-polarised): 23 s (16 atoms, 216 k-points, 5 steps) and 82 s (32 atoms, 256 k-points, 4 steps) on 16 vCPUs (AMD EPYC).", "r²SCAN single point, 10 runs (spin-polarised, light settings): from 92 s to 5.7 min (both of those: 32 atoms, 120 k-points) on 16 vCPUs, summing to 35 min.", "r²SCAN single point (32 atoms, 126 k-points, spin-polarised, light settings): 12 min on 32 vCPUs (Intel Xeon).", "r²SCAN single point, with its SCF unconverged (32 atoms, 126 k-points, spin-polarised, light settings): 4.1 min on 16 vCPUs (AMD EPYC).", "r²SCAN single point with band energies (16 atoms, 512 k-points, bands at 228 k-points, spin-polarised): 39 s on 16 vCPUs (AMD EPYC).", "Together these used 23 vCPU-hours."]}}